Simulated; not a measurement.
{"formula": "Sc3AlO6", "space_group": "R-3", "property": "shifts of the vibrations at Γ with pressure", "method": {"name": "harmonic modes at Γ, from force constants by perturbation theory in r²SCAN, in cells with 2% less and more volume, with the shape and atoms relaxed", "program": "The DFT code, with our own scripts for the modes and their slopes", "known_error": "In our tests on 14 insulators without moments, half of 62 measured slopes, all under 10 cm⁻¹ per GPa, were met within 0.4, and nine in ten within 1.1."}, "notes": ["A Grüneisen parameter is −d ln ν/d ln V, and a slope is that times the frequency over the bulk modulus, both at zero pressure and 0 K.", "Polar modes are taken at their transverse frequencies.", "In our tests, two codes' Grüneisen parameters differed by up to 0.15 for lines above 170 cm⁻¹, and mostly by up to 0.4 for those from 90 to 150, and none under 90 was compared.", "The remaining notes are on the crystal's structure and ground state.", "The gap in r²SCAN is typically 20 to 30% too narrow, by our tests."], "values": {"highest_mode_slope_cm-1_per_GPa": 4.6, "highest_mode_gruneisen_parameter": 1.26, "least_gruneisen_parameter_of_modes_from_50_cm-1": 0.23, "modes": [{"frequency_cm-1": 175, "symmetry": "Eu", "allowed_in": "infrared", "gruneisen_parameter": 0.23, "slope_cm-1_per_GPa": 0.2, "kinetic_energy_and_motion": "Sc 67%, O 26%"}, {"frequency_cm-1": 189, "symmetry": "Au", "allowed_in": "infrared", "gruneisen_parameter": 0.24, "slope_cm-1_per_GPa": 0.2, "kinetic_energy_and_motion": "Sc 68%, O 20%"}, {"frequency_cm-1": 226, "symmetry": "Ag", "allowed_in": "Raman", "gruneisen_parameter": 1.24, "slope_cm-1_per_GPa": 1.4, "kinetic_energy_and_motion": "Sc 94%"}, {"frequency_cm-1": 245, "symmetry": "Eg", "allowed_in": "Raman", "gruneisen_parameter": 1.0, "slope_cm-1_per_GPa": 1.3, "kinetic_energy_and_motion": "Sc 87%"}, {"frequency_cm-1": 253, "symmetry": "Eu", "allowed_in": "infrared", "gruneisen_parameter": 1.1, "slope_cm-1_per_GPa": 1.4, "kinetic_energy_and_motion": "Sc 54%, Al 27%, O 19%"}, {"frequency_cm-1": 259, "symmetry": "Ag", "allowed_in": "Raman", "gruneisen_parameter": 1.26, "slope_cm-1_per_GPa": 1.7, "kinetic_energy_and_motion": "Sc 95%"}, {"frequency_cm-1": 274, "symmetry": "Au", "allowed_in": "infrared", "gruneisen_parameter": 1.17, "slope_cm-1_per_GPa": 1.7, "kinetic_energy_and_motion": "Sc 65%, O 23%"}, {"frequency_cm-1": 276, "symmetry": "Eg", "allowed_in": "Raman", "gruneisen_parameter": 1.33, "slope_cm-1_per_GPa": 1.9, "kinetic_energy_and_motion": "O 68%, Sc 32%"}, {"frequency_cm-1": 314, "symmetry": "Eg", "allowed_in": "Raman", "gruneisen_parameter": 1.42, "slope_cm-1_per_GPa": 2.3, "kinetic_energy_and_motion": "O 50%, Sc 50%"}, {"frequency_cm-1": 328, "symmetry": "Ag", "allowed_in": "Raman", "gruneisen_parameter": 2.1, "slope_cm-1_per_GPa": 3.6, "kinetic_energy_and_motion": "O 74%, Sc 26%"}, {"frequency_cm-1": 331, "symmetry": "Au", "allowed_in": "infrared", "gruneisen_parameter": 2.4, "slope_cm-1_per_GPa": 4.1, "kinetic_energy_and_motion": "Al 54%, Sc 25%, O 21%"}, {"frequency_cm-1": 337, "symmetry": "Eu", "allowed_in": "infrared", "gruneisen_parameter": 1.84, "slope_cm-1_per_GPa": 3.2, "kinetic_energy_and_motion": "O 62%, Sc 33%"}, {"frequency_cm-1": 348, "symmetry": "Ag", "allowed_in": "Raman", "gruneisen_parameter": 0.67, "slope_cm-1_per_GPa": 1.2, "kinetic_energy_and_motion": "Sc 55%, O 45%"}, {"frequency_cm-1": 356, "symmetry": "Eg", "allowed_in": "Raman", "gruneisen_parameter": 1.63, "slope_cm-1_per_GPa": 3.0, "kinetic_energy_and_motion": "O 75%, Sc 25%"}, {"frequency_cm-1": 357, "symmetry": "Eu", "allowed_in": "infrared", "gruneisen_parameter": 2.06, "slope_cm-1_per_GPa": 3.8, "kinetic_energy_and_motion": "O 53%, Sc 26%, Al 21%"}, {"frequency_cm-1": 366, "symmetry": "Au", "allowed_in": "infrared", "gruneisen_parameter": 1.32, "slope_cm-1_per_GPa": 2.5, "kinetic_energy_and_motion": "O 54%, Sc 38%"}, {"frequency_cm-1": 395, "symmetry": "Au", "allowed_in": "infrared", "gruneisen_parameter": 1.61, "slope_cm-1_per_GPa": 3.3, "kinetic_energy_and_motion": "O 96%"}, {"frequency_cm-1": 401, "symmetry": "Eu", "allowed_in": "infrared", "gruneisen_parameter": 1.61, "slope_cm-1_per_GPa": 3.3, "kinetic_energy_and_motion": "O 74%, Sc 24%"}, {"frequency_cm-1": 405, "symmetry": "Eg", "allowed_in": "Raman", "gruneisen_parameter": 1.06, "slope_cm-1_per_GPa": 2.2, "kinetic_energy_and_motion": "Sc 86%"}, {"frequency_cm-1": 417, "symmetry": "Au", "allowed_in": "infrared", "gruneisen_parameter": 1.81, "slope_cm-1_per_GPa": 3.9, "kinetic_energy_and_motion": "O 74%, Sc 15%"}, {"frequency_cm-1": 420, "symmetry": "Ag", "allowed_in": "Raman", "gruneisen_parameter": 1.4, "slope_cm-1_per_GPa": 3.0, "kinetic_energy_and_motion": "O 90%"}, {"frequency_cm-1": 431, "symmetry": "Eg", "allowed_in": "Raman", "gruneisen_parameter": 1.46, "slope_cm-1_per_GPa": 3.3, "kinetic_energy_and_motion": "O 89%"}, {"frequency_cm-1": 437, "symmetry": "Eu", "allowed_in": "infrared", "gruneisen_parameter": 1.32, "slope_cm-1_per_GPa": 3.0, "kinetic_energy_and_motion": "O 66%, Sc 18%, Al 16%"}, {"frequency_cm-1": 456, "symmetry": "Ag", "allowed_in": "Raman", "gruneisen_parameter": 1.42, "slope_cm-1_per_GPa": 3.3, "kinetic_energy_and_motion": "O 96%"}, {"frequency_cm-1": 466, "symmetry": "Ag", "allowed_in": "Raman", "gruneisen_parameter": 1.08, "slope_cm-1_per_GPa": 2.6, "kinetic_energy_and_motion": "O 90%"}, {"frequency_cm-1": 467, "symmetry": "Eu", "allowed_in": "infrared", "gruneisen_parameter": 1.52, "slope_cm-1_per_GPa": 3.7, "kinetic_energy_and_motion": "Al 59%, O 28%; stretches Al–O"}, {"frequency_cm-1": 467, "symmetry": "Au", "allowed_in": "infrared", "gruneisen_parameter": 1.38, "slope_cm-1_per_GPa": 3.3, "kinetic_energy_and_motion": "O 65%, Al 32%"}, {"frequency_cm-1": 494, "symmetry": "Au", "allowed_in": "infrared", "gruneisen_parameter": 1.85, "slope_cm-1_per_GPa": 4.7, "kinetic_energy_and_motion": "O 63%, Al 23%; stretches Al–O"}, {"frequency_cm-1": 499, "symmetry": "Eg", "allowed_in": "Raman", "gruneisen_parameter": 1.85, "slope_cm-1_per_GPa": 4.8, "kinetic_energy_and_motion": "O 96%"}, {"frequency_cm-1": 501, "symmetry": "Eu", "allowed_in": "infrared", "gruneisen_parameter": 1.59, "slope_cm-1_per_GPa": 4.1, "kinetic_energy_and_motion": "O 50%, Al 47%; stretches Al–O"}, {"frequency_cm-1": 554, "symmetry": "Eg", "allowed_in": "Raman", "gruneisen_parameter": 1.38, "slope_cm-1_per_GPa": 4.0, "kinetic_energy_and_motion": "O 98%"}, {"frequency_cm-1": 557, "symmetry": "Au", "allowed_in": "infrared", "gruneisen_parameter": 1.16, "slope_cm-1_per_GPa": 3.3, "kinetic_energy_and_motion": "O 54%, Al 35%; stretches Al–O"}, {"frequency_cm-1": 580, "symmetry": "Eu", "allowed_in": "infrared", "gruneisen_parameter": 1.69, "slope_cm-1_per_GPa": 5.1, "kinetic_energy_and_motion": "O 95%; stretches Al–O"}, {"frequency_cm-1": 635, "symmetry": "Eg", "allowed_in": "Raman", "gruneisen_parameter": 1.25, "slope_cm-1_per_GPa": 4.1, "kinetic_energy_and_motion": "O 95%"}, {"frequency_cm-1": 666, "symmetry": "Au", "allowed_in": "infrared", "gruneisen_parameter": 1.2, "slope_cm-1_per_GPa": 4.1, "kinetic_energy_and_motion": "O 93%"}, {"frequency_cm-1": 674, "symmetry": "Eu", "allowed_in": "infrared", "gruneisen_parameter": 1.2, "slope_cm-1_per_GPa": 4.2, "kinetic_energy_and_motion": "O 88%"}, {"frequency_cm-1": 686, "symmetry": "Ag", "allowed_in": "Raman", "gruneisen_parameter": 1.28, "slope_cm-1_per_GPa": 4.5, "kinetic_energy_and_motion": "O 97%; stretches Al–O"}, {"frequency_cm-1": 709, "symmetry": "Ag", "allowed_in": "Raman", "gruneisen_parameter": 1.26, "slope_cm-1_per_GPa": 4.6, "kinetic_energy_and_motion": "O 97%; stretches Al–O"}], "bulk_modulus_GPa": 193, "percent_change_of_axes_for_1_percent_of_volume": {"a": 0.3, "c": 0.4}}, "structure": {"cell": {"a": 8.681, "c": 10.098}, "sites": [["Sc", "18f", 0.0423, 0.2679, 0.205], ["Al", "3a", 0, 0, 0], ["Al", "3b", 0, 0, 0.5], ["O", "18f", 0.0269, 0.1846, 0.8843], ["O", "18f", 0.0263, 0.202, 0.4011]], "relaxed_in": "r²SCAN", "starting_structure": "a calculated one from the Alexandria database"}, "ground_state": {"method": "r²SCAN", "program": "dft", "energy_above_hull_meV_per_atom": 0, "magnetic_order": "none"}, "notes_on_the_results": {"notes": ["A separate calculation of its harmonic spectrum, by frozen waves, found no imaginary mode at its own wavevectors."]}, "run_times": {"this_property": ["r²SCAN relaxation in a fixed cell, 5 runs (20 atoms, 196 k-points): from 14 s (2 steps) to 28 s (4 steps) on 16 vCPUs (Intel Xeon), summing to 99 s.", "r²SCAN DFPT Γ-point phonons with their ground state, 3 runs (20 atoms, 54 k-points): 29 to 60 s each on 16 vCPUs (Intel Xeon), summing to 2.0 min.", "Together these used 59 vCPU-minutes."]}}